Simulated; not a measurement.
{"material": "amorphous Ge₀.₇Si₀.₃O₁.₇₁N₀.₁₉ on 4H-SiC", "family": "amorphous insulators on GaN and silicon carbide", "design": {"channel": "4H-SiC", "host": "Ge", "guest": "Si", "share": 0.3, "nitrogen": 0.1}, "what": "band alignment of amorphous Ge₀.₇Si₀.₃O₁.₇₁N₀.₁₉ on 4H-SiC(0001)", "method": "The line-up is the mean of 10 stacks in r²SCAN, and the insulator's edges are the median of 5 vibrating cells in dielectric-dependent PBE0. All were quenched with the learned potential PET-MAD. The channel's edges are HSE06's, with spin–orbit coupling. The code is our DFT code, but for the channel's lattice and spin–orbit shift and the permittivity, which are VASP's. The interfaces are abrupt, with no interlayer. A stack has a gap if r²SCAN gives it over 0.3 eV at its one k-point. The others are averaged in, and the barriers are unsound if they are the majority. The optical permittivity is from r²SCAN in VASP.", "check_against_measurements": {"summary": "Barriers for holes were compared with 18 photoemission values from three groups, mostly of simple oxides on GaN. A change of insulator within one group's values was 0.63 eV off, against 1.03 eV for predicting no change, but among the metal oxides alone it was hardly better than predicting no change. Barriers for electrons failed the same check (1.6 eV off, no better than no change), and oxynitrides, the interface's own dipole and the other properties are unchecked.", "properties": {"barrier for holes": {"bar": "missed, with an error in a change of 0.63 eV, where 0.5 was allowed and predicting no change gives 1.03", "least_change_taken_as_resolved": "0.65 eV"}}, "failed": {"barrier for electrons": "an error in a change of 1.63 eV, against a bar of 0.50 and 1.60 for predicting no change"}}, "known_limit": "Against 12 measured cases on GaN and SiC, ten of this method's conduction edges were within about 0.8 eV, as often high as low. MgO's was about 3 eV too low, and that of an oxide of Al and Ti 1.5 eV too high. So a change in the barrier for electrons between insulators was no better than predicting none.", "caveats": ["By our own rule, a cell is partly crystallised if its cations' strongest Bragg peak is over half a perfect crystal's. Glassy ones have 0.15 to 0.4 of it, and some lie between.", "The hybrid's gaps of these glasses can miss those of real films by about 2 eV either way. Silica's is 9.9 eV against a measured 8.9 (Afanas'ev and Stesmans, 2000), and MgO's barriers on GaN are 2.3 eV for holes and 0.1 for electrons, against a measured 1.2 and 2.8 (Supardan and colleagues, 2019)."], "percent_of_stacks_with_a_gap": 80.0, "channel_gap_ev": 3.137, "values": {"electron_barrier_ev": 0.695, "hole_barrier_ev": 2.466, "insulator_gap_ev": 6.298, "density_g_cm3": 3.362, "optical_permittivity": 2.648}, "standard_errors_of_sampling": {"electron_barrier_ev": 0.222, "hole_barrier_ev": 0.196, "insulator_gap_ev": 0.115, "density_g_cm3": 0.049, "optical_permittivity": 0.017}, "partly_crystallised_but_counted_with_the_rest": {"stacks": "0 of 10", "cells_of_the_glass": "0 of 5"}, "definitions": "The barrier for holes is the channel's valence edge less the insulator's, and that for electrons is the insulator's conduction edge less the channel's. By our own rule, the glass's valence edge passes over one filled level for every 20 anions, which in oxides usually puts it 0.2 to 0.7 eV under the highest, and with nitrogen can put it further. Its conduction edge passes over up to as many empty levels that are spread over fewer than ten atoms.", "run_times": ["r²SCAN and HSE06 on the channel's crystal in our DFT code (8 atoms): 8 s on 16 vCPUs (Intel Xeon).", "melt, quench and vibrations of the glass with PET-MAD, 6 runs (116 atoms): 2,168 to 2,558 s each on 4 vCPUs (AMD EPYC).", "r²SCAN relaxation of the glass in our DFT code, 5 runs (116 atoms): 265 to 1,025 s each on 16 vCPUs (Intel Xeon).", "levels of the glass in our DFT code, once with HSE06 and twice with dielectric-dependent PBE0, 5 runs (116 atoms): 585 to 1,162 s each on 16 vCPUs (Intel Xeon).", "r²SCAN relaxation of the glass in our DFT code, with no result: 344 s on 16 vCPUs (Intel Xeon).", "melt and quench of the insulator on the channel with PET-MAD, 10 runs (287 atoms): 1,074 to 1,807 s each on 16 vCPUs (AMD EPYC, Intel Xeon).", "r²SCAN relaxation of the stack in our DFT code, 10 runs (383 atoms): 237 to 685 s each on 16 vCPUs (Intel Xeon)."]}